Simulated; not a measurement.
{"formula": "Zr3ZnN", "space_group": "Cmcm", "property": "phonon spectrum", "method": {"name": "harmonic phonons by finite displacements in r²SCAN", "program": "The DFT code for the forces and phonopy 4.13 for the interpolation, with our own scripts for the force constants and sums", "known_error": "In our tests on crystals that r²SCAN makes metals without moments, the entropy at 298 K was typically 2% from the measured one and at worst 13% too low (13 crystals), the highest optical frequency at Γ, without any longitudinal shift, typically 4% and at worst 14% (14), and the zone's boundary wasn't tested."}, "notes": ["The force constants are from frozen waves at 12 distinct wavevectors, on a superlattice that is at least 15 Å across.", "The electrons are smeared by 0.15 eV, which weakens any anomaly that comes from the Fermi surface.", "The sums over the modes are given whether or not the crystal survives to each temperature, and leave out anharmonicity, thermal expansion and the electrons' part.", "The k-points can move a metal's low modes far: in our tests a denser mesh raised one by half in one metal, and made a large imaginary one real in another.", "An instability that the Fermi surface causes between the calculated wavevectors could be missed, as could a weak one to a uniform strain.", "The Debye temperature is that of a Debye spectrum with the same mean frequency, and can lie far from the usual one, which rests on the sound waves.", "The dispersion's lines are in the reciprocal axes of the conventional cell, and run from Γ up to the wave that doubles the primitive cell. A point with * is interpolated, which is least sure for the lowest branches, and can make a real mode imaginary.", "Wavevectors q are in the reciprocal axes of the conventional cell. After ≡ comes the shortest equivalent one."], "structure": {"cell": {"a": 3.352, "b": 11.491, "c": 8.885}, "sites": [["Zr", "4c", 0, 0.0499, 0.25], ["Zr", "8f", 0, 0.374, 0.0489], ["Zn", "4c", 0, 0.7442, 0.25], ["N", "4a", 0, 0, 0]], "relaxed_in": "r²SCAN", "starting_structure": "a calculated one from the Materials Project"}, "values": {"has_imaginary_modes": false, "highest_frequency_cm-1": 522, "optical_frequencies_at_gamma_cm-1": [106, 117, 118, 122, 140, 144, 152, 159, 162, 166, 169, 174, 176, 181, 187, 206, 212, 217, 221, 236, 251, 450, 462, 470, 506, 518, 518], "frequencies_at_zone_boundary_cm-1": {"q = (0, 0, 1/2)": [63, 63, 65, 65, 105, 105, 143, 143, 145, 145, 146, 146, 170, 170, 177, 177, 196, 196, 206, 206, 218, 218, 246, 246, 456, 456, 487, 487, 518, 518], "q = (1, 0, 1/2) ≡ (0, 1, 1/2)": [66, 66, 108, 108, 108, 108, 128, 128, 150, 150, 157, 157, 163, 163, 182, 182, 201, 201, 203, 203, 216, 216, 246, 246, 448, 448, 488, 488, 519, 519], "q = (1/2, 1/2, 0)": [74, 81, 118, 123, 139, 139, 156, 156, 158, 163, 166, 170, 172, 179, 181, 187, 189, 199, 205, 213, 217, 222, 226, 248, 443, 466, 468, 495, 504, 508], "q = (1/2, 1/2, 1/2)": [80, 80, 118, 118, 144, 144, 154, 154, 161, 161, 168, 168, 173, 173, 183, 183, 194, 194, 212, 212, 218, 218, 240, 240, 459, 459, 478, 478, 504, 504], "q = (1, 0, 0) ≡ (0, 1, 0)": [81, 85, 88, 89, 110, 122, 124, 130, 137, 141, 145, 164, 171, 179, 181, 185, 187, 187, 207, 213, 215, 219, 239, 252, 430, 463, 475, 506, 516, 522]}, "dispersion_cm-1": {"(ζ, 0, 0)": {"ζ = 0": [0, 0, 0, 106, 117, 118, 122, 140, 144, 152, 159, 162, 166, 169, 174, 176, 181, 187, 206, 212, 217, 221, 236, 251, 450, 462, 470, 506, 518, 518], "ζ = 1/2*": [77, 86, 118, 125, 137, 139, 147, 158, 159, 160, 164, 166, 174, 182, 182, 191, 194, 199, 200, 212, 217, 224, 226, 249, 442, 466, 468, 495, 504, 508], "ζ = 1": [81, 85, 88, 89, 110, 122, 124, 130, 137, 141, 145, 164, 171, 179, 181, 185, 187, 187, 207, 213, 215, 219, 239, 252, 430, 463, 475, 506, 516, 522]}, "(0, ζ, 0)": {"ζ = 0": [0, 0, 0, 106, 117, 118, 122, 140, 144, 152, 159, 162, 166, 169, 174, 176, 181, 187, 206, 212, 217, 221, 236, 251, 450, 462, 470, 506, 518, 518], "ζ = 1/2*": [50, 54, 71, 100, 114, 121, 125, 126, 136, 146, 152, 163, 170, 177, 179, 185, 188, 188, 203, 210, 215, 222, 237, 250, 441, 463, 472, 506, 517, 520], "ζ = 1": [81, 85, 88, 89, 110, 122, 124, 130, 137, 141, 145, 164, 171, 179, 181, 185, 187, 187, 207, 213, 215, 219, 239, 252, 430, 463, 475, 506, 516, 522]}, "(0, 0, ζ)": {"ζ = 0": [0, 0, 0, 106, 117, 118, 122, 140, 144, 152, 159, 162, 166, 169, 174, 176, 181, 187, 206, 212, 217, 221, 236, 251, 450, 462, 470, 506, 518, 518], "ζ = 1/4*": [33, 33, 57, 90, 94, 132, 134, 141, 143, 145, 149, 159, 165, 170, 175, 177, 189, 193, 203, 214, 214, 220, 239, 250, 452, 460, 475, 501, 518, 518], "ζ = 1/2": [63, 63, 65, 65, 105, 105, 143, 143, 145, 145, 146, 146, 170, 170, 177, 177, 196, 196, 206, 206, 218, 218, 246, 246, 456, 456, 487, 487, 518, 518]}}, "density_of_states": {"bin_width_cm-1": 40, "percent_of_modes": [0, 4, 10, 21, 24, 17, 4, 0, 0, 0, 0, 9, 10, 0]}, "mean_frequency_cm-1": 229, "mean_frequency_by_element_cm-1": {"Zr": 174, "Zn": 153, "N": 469}, "debye_temperature_of_the_mean_frequency_K": 439, "widest_gap_cm-1": 178, "branch_groups": [{"branches": 24, "range_cm-1": [0, 252], "kinetic_energy_percent": {"Zr": 74, "Zn": 25}}, {"branches": 6, "range_cm-1": [430, 522], "kinetic_energy_percent": {"N": 96}}], "zero_point_energy_meV_per_atom": 42.6, "vibrational_free_energy_meV_per_atom": {"50 K": 42, "100 K": 40, "200 K": 25, "298 K": 1, "600 K": -114, "1000 K": -325}, "vibrational_entropy_J_per_K_mol_atoms": {"50 K": 1.9, "100 K": 8.0, "200 K": 19.4, "298 K": 27.8, "600 K": 44.1, "1000 K": 56.6}, "isochoric_heat_capacity_J_per_K_mol_atoms": {"50 K": 4.9, "100 K": 12.9, "200 K": 19.6, "298 K": 22.1, "600 K": 24.1, "1000 K": 24.6}, "isochoric_specific_heat_at_298_K_J_per_g_K": 0.313, "mean_on_site_force_constant_N_per_m": {"Zr": 182, "Zn": 97, "N": 186}, "rms_displacement_along_one_axis_at_298_K_Å": {"Zr": 0.065, "Zn": 0.083, "N": 0.069}, "rms_displacement_along_one_axis_at_0_K_Å": {"Zr": 0.035, "Zn": 0.043, "N": 0.053}, "rms_displacement_by_axis_at_298_K_Å": {"Zr": {"a": 0.063, "b": 0.067, "c": 0.064}, "Zn": {"a": 0.093, "b": 0.078, "c": 0.076}, "N": {"a": 0.066, "b": 0.072, "c": 0.067}}}, "ground_state": {"method": "r²SCAN", "program": "dft", "energy_above_hull_meV_per_atom": 0, "magnetic_order": "none"}, "notes_on_the_results": {"notes": ["The zone's boundary is listed only where a wave doubles the cell. The softest mode there has 79% of its kinetic energy on Zr and 17% on Zn, and moves the atoms mostly along b."]}, "run_times": {"this_property": ["r²SCAN single point, 88 runs: from 8 s (10 atoms, 768 k-points) to 11 min (60 atoms, 128 k-points) on 16 vCPUs, summing to 4.0 h.", "phonopy, phonon spectrum and thermal properties from given force constants (10 atoms): 3 s on 4 vCPUs (AMD EPYC).", "phonopy, phonon density of states from given force constants (10 atoms): 3 s on 4 vCPUs (AMD EPYC).", "phonopy, phonon dispersion from given force constants (10 atoms): 3 s on 4 vCPUs (AMD EPYC).", "Together these used 65 vCPU-hours."]}}